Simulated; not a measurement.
{"formula": "CaAu2Ga", "space_group": "P6_3/mmc", "property": "optical response and colour of a metal", "method": {"name": "r²SCAN", "program": "dft", "known_error": "In our tests on 21 metals, its reflectance near 633 nm missed the measured one by 4 percentage points in the median, but by 19 to 28 in copper, TiN and AuAl₂, and in an earlier test by 38 in VN."}, "notes": ["The spectrum is that of independent particles, without local fields or spin–orbit coupling. The free electrons' damping isn't calculated, but taken as 0.1 eV. The transitions between bands are smeared by 0.1 eV, and their lifetimes, which would smooth peaks and dips, are left out.", "A reflectance is a flat surface's at normal incidence, and the colour is that of its mirror reflection in daylight. They and ε are means over polarisations. The film is free-standing and has that mean ε, and the sunlight is AM1.5G. The sphere is far smaller than the wavelength, and a value for a range is a mean over photon energy. The dip is the lowest clear local minimum from 390 to 750 nm, and its place is only rough.", "r²SCAN puts the filled d bands of Au too high, so any transitions from them begin too low, in a true metal by some tenths of an eV.", "The lowest plasmon is taken as the first energy at which ε₁ rises through zero with an ε₂ under 2, or under 5 if that zero is sharp. The strongest peak of energy loss can lie far higher. Over 8 eV ε₁ often grazes zero, so the plasmon can be many eV wide, and another zero could have counted. Its energy hasn't been tested against measurement."], "caution": "The crystal's structure or ground state is in some doubt; see the notes after the results.", "structure": {"cell": {"a": 4.515, "c": 9.311}, "sites": [["Ca", "2c", "1/3", "2/3", 0.25], ["Au", "4f", "1/3", "2/3", 0.5819], ["Ga", "2a", 0, 0, 0]], "relaxed_in": "r²SCAN", "starting_structure": "a calculated one from the Alexandria database"}, "values": {"unscreened_plasma_energy_of_free_electrons_eV": 5.64, "least_unscreened_plasma_energy_over_polarisations_eV": 3.89, "polarisation_of_plasmon_and_onset": "across c", "lowest_plasmon_eV": 11.99, "interband_onset_eV": null, "reflectance_percent": {"450 nm": 43, "550 nm": 66, "633 nm": 74, "650 nm": 75}, "permittivity_at_633_nm": {"ε1": -12, "ε2": 7.1}, "dip_in_reflectance": {"wavelength_nm": 430, "reflectance_percent": 39}, "interband_ε2": {"0.5 eV": 53, "0.75 eV": 68, "1 eV": 47, "1.25 eV": 23, "1.5 eV": 14, "2 eV": 6.4, "3 eV": 7.3, "5 eV": 5.7}, "plasmonic_quality_−ε1/ε2_at_633_nm": 1.7, "colour_CIELAB": {"L*": 85, "a*": -2, "b*": 20, "C*": 20}, "sunlight_absorbed_by_an_opaque_piece_percent": 29, "daylight_through_a_10_nm_film_percent": 49, "width_of_hyperbolic_range_eV": 0.0, "absorption_of_a_small_sphere_in_water_um2_per_um3": {"400 to 700 nm": 32, "700 to 1350 nm": 3.4}, "mean_interband_ε2_from_800_to_2500_nm": 43}, "ground_state": {"method": "r²SCAN", "program": "dft", "energy_above_hull_meV_per_atom": 45, "magnetic_order": "none"}, "notes_on_the_results": {"notes": ["The free electrons' plasma energy is 5.64 eV (6.3 across c and 3.9 along c). The plasmon is given for light polarised across c, where the crystal conducts best. That polarisation's ε₁ first rises through zero at 3.94 eV, but with an ε₂ of 4.7 that is too damped to count as a plasmon. With such a loss a zero counts only if its width is under a fifth of its energy, and this one's width is 0.84 eV. The lowest zero that is sharp, or has little loss, is the plasmon at 11.99 eV.", "Up to 8 eV, the mean ε₂ of the transitions between bands has local peaks of 68 at 0.8 eV, 7.5 at 3.1 eV and 6.8 at 4.6 eV. For light polarised across c, the ε₂ of the transitions between bands is already over 1 at 0.3 eV, the lowest energy that is looked at, so no onset is given. A clear window, in which it stays under 1 just above the plasmon, is looked for only where the plasmon lies under 5 eV.", "At 633 nm, by axis, ε is −16 + 6.4i across c and −4.7 + 8.4i along c. Depending on the polarisation, it reflects 84% across c and 54% along c, a contrast of 30 points.", "Between 0.5 and 5 eV, a small sphere of it in water absorbs with its most prominent peak at 2.66 eV, where its cross-section for each volume is 59 μm² per μm³ and ε is −3.6 + 3.8i for the polarisation that absorbs most. By 5 eV that cross-section has risen further, to 74. The sphere's plasmon needs ε₁ near −3.5 and a small ε₂.", "From 5.30 eV to 7.29 eV, ε₁ is negative for one polarisation and positive for another, and that is the widest of several such stretches. But to count as hyperbolic it has to be larger in size than ε₂ in both, and no such range is 0.05 eV wide. Within that stretch it comes nearest at 6.13 eV, where ε is −1.6 + 4.6i across c and 1.4 + 4.1i along c.", "The remaining notes are on the crystal's structure and ground state.", "The crystal lies 45 meV per atom above another structure of this formula, one from OQMD in space group Pnma."]}, "run_times": {"this_property": ["r²SCAN single point with independent-particle optics (8 atoms, 500 k-points, 120 bands, k·p interpolation between the k-points): 2.1 min on 4 vCPUs (Intel Xeon)."]}}